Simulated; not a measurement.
{"formula": "Ba2CuAu3Ge4", "space_group": "P-4m2", "property": "relaxed structure and formation energy", "method": {"name": "r²SCAN", "program": "our DFT code", "known_error": "On alloys and other crystals with few anions or none in our tests, it missed measured formation enthalpies by 0.05 eV per atom and volumes by 1.5% on average. Its competing phases and elements may have used any of our builds. Put on one zero, their energies agreed within 0.13 meV per atom in nine of ten, but about one magnetic run in fifty ended in another state."}, "notes": ["A learned potential took the relaxation's first steps, and DFT finished it. No distortion of lower symmetry was looked for, except any that an order of spins or orbitals brings, so the crystal may be unstable against one.", "The values with spin–orbit coupling rest on a further run, with no atom moved. All the others leave it out. In our tests on six compounds, our DFT code and VASP differed by 0.01 eV per atom on average in the coupling's effect on the formation energy.", "The hull is built from a list of measured and predicted phases of these elements, in the same method. Most of those were relaxed by a learned potential and then loosely by DFT, which in a few left the potential's cell as it was.", "In our tests the cohesive energies of 22 transition metals missed by 0.4 eV per atom on average, and a compound carries its elements' errors in proportion.", "The states at the Fermi level are averaged over about 0.1 eV.", "A label such as Au1 counts that element's sites, in the structure's order.", "The formation energy is relative to bcc Ba, fcc Cu, fcc Au and diamond Ge.", "Our list of phases has no other structure of this formula, so none was compared."], "values": {"formation_energy_eV_per_atom": -0.47, "energy_above_hull_meV_per_atom": 35, "cohesive_energy_eV_per_atom": 3.85, "band_gap_eV": 0.0, "states_at_fermi_level_per_eV_per_atom": 0.4, "unenhanced_sommerfeld_coefficient_mJ_per_K2_per_mol_of_atoms": 0.94, "density_g_per_cm3": 9.15, "volume_Å3_per_atom": 22.13, "magnetic_order": "none", "formation_energy_with_spin_orbit_eV_per_atom": -0.485, "band_gap_with_spin_orbit_eV": 0.0, "states_at_fermi_level_with_spin_orbit_per_eV_per_atom": 0.41, "dimensions_of_bonding": 3, "is_polar": false, "nearest_neighbours_Å": {"Au–Ge": 2.61, "Cu–Ge": 2.61, "Ba–Cu": 3.47}, "neighbours": {"Ba": "2 Cu at 3.47 Å, 6 Au (2 at 3.47 and 4 at 3.49 Å) and 8 Ge (4 at 3.49 and 4 at 3.54 Å) [1 more Ge at 3.90 Å]", "Cu": "4 Ge at 2.61 Å, 4 Au at 3.22 Å and 4 Ba at 3.47 Å", "Au1": "4 Ge at 2.61 Å, 4 Cu at 3.22 Å and 4 Ba at 3.47 Å", "Au2": "5 Ge (4 at 2.66 and 1 at 2.68 Å) and 4 Ba at 3.49 Å", "Ge1 and Ge2": "4 Au at 2.66 Å, 4 Ge at 3.22 Å and 4 Ba at 3.54 Å", "Ge3": "2 Cu at 2.61 Å, 3 Au (2 at 2.61 and 1 at 2.68 Å) and 4 Ba at 3.49 Å [1 more Ba at 3.90 Å]"}, "lowest_mixture_of_other_formulas": [{"formula": "BaAu3Ge", "space_group": "P4/nmm", "share_of_atoms": 0.395, "formation_energy_eV_per_atom": -0.582, "structure_is_by_analogy": true}, {"formula": "Ba2AuGe3", "space_group": "Fmmm", "share_of_atoms": 0.234, "formation_energy_eV_per_atom": -0.731, "structure_is_from": "OQMD"}, {"formula": "Ba4Au3Ge20", "space_group": "Pm-3n", "share_of_atoms": 0.215, "formation_energy_eV_per_atom": -0.365, "structure_is_from": "the Materials Project"}, {"formula": "BaCu9Ge4", "space_group": "I4/mcm", "share_of_atoms": 0.156, "formation_energy_eV_per_atom": -0.159, "structure_is_from": "the Materials Project"}], "energy_above_that_mixture_meV_per_atom": 35}, "structure": {"cell": {"a": 4.561, "c": 10.64}, "sites": [["Ba", "2g", 0, 0.5, 0.246], ["Cu", "1a", 0, 0, 0], ["Au", "1b", 0.5, 0.5, 0], ["Au", "2g", 0, 0.5, 0.628], ["Ge", "1c", 0.5, 0.5, 0.5], ["Ge", "1d", 0, 0, 0.5], ["Ge", "2g", 0, 0.5, 0.8799]], "relaxed_in": "r²SCAN", "before_relaxation": {"source": "a calculated one from the Alexandria database", "space_group": "P-4m2", "cell": {"a": 4.602, "c": 10.839}, "sites": [["Ba", "2g", 0, 0.5, 0.2448], ["Cu", "1a", 0, 0, 0], ["Au", "1b", 0.5, 0.5, 0], ["Au", "2g", 0, 0.5, 0.6303], ["Ge", "1c", 0.5, 0.5, 0.5], ["Ge", "1d", 0, 0, 0.5], ["Ge", "2g", 0, 0.5, 0.8805]]}}, "notes_on_the_results": {"notes": ["No lower state came from starting with parallel spins."]}, "run_times": {"relaxation_and_ground_state": ["The learned potential PET-MAD, first guess at the structure, which DFT may not use (10 atoms): 11 s on 4 vCPUs (AMD EPYC).", "Our DFT code, r²SCAN single point, 5 runs (10 atoms): from 14 s (144 k-points, light settings) to 28 s (384 k-points) on 4 vCPUs, summing to 1.7 min.", "Our DFT code, r²SCAN relaxation (10 atoms, 192 k-points, 5 steps): 13 s on 16 vCPUs (AMD EPYC).", "Our DFT code, r²SCAN single point with band energies (10 atoms, 196 k-points, bands at 121 k-points): 17 s on 16 vCPUs (AMD EPYC).", "Our DFT code, r²SCAN single point with density of states (10 atoms, 147 k-points, 1,176-point k-mesh for the density of states): 21 s on 16 vCPUs (AMD EPYC).", "Our DFT code, r²SCAN+SOC single point with density of states (10 atoms, 147 k-points, 1,176-point k-mesh for the density of states): 50 s on 16 vCPUs (AMD EPYC).", "Together these used 34 vCPU-minutes."]}}